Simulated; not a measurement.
{"formula": "Tl3Er2YSe6", "space_group": "C2/m", "property": "relaxed structure and formation energy", "method": {"name": "r²SCAN+rVV10", "program": "our DFT code"}, "notes": ["A learned potential took the relaxation's first steps, and DFT finished it. No distortion of lower symmetry was looked for, except any that an order of spins or orbitals brings, so the crystal may be unstable against one.", "The values with spin–orbit coupling rest on a further run, with no atom moved. All the others leave it out. In our tests on six compounds, our DFT code and VASP differed by 0.01 eV per atom on average in the coupling's effect on the formation energy.", "The hull is built from a list of measured and predicted phases of these elements, in the same method. Most of those were relaxed by a learned potential and then loosely by DFT, which in a few left the potential's cell as it was.", "A label such as Tl1 counts that element's sites, in the structure's order.", "Our list of phases has no other structure of this formula, so none was compared.", "Er is calculated as trivalent, with its 4f electrons held in the core, so their moment and levels are left out. Its PAW file is pslibrary's, regenerated with an added f projector that was set by agreement with VASP.", "Holding 4f in the core leaves false steps in formation energy from one lanthanide to the next. The energy above the hull mostly cancels these steps. A frozen 4f shell overstates the lanthanides' contraction. In our r²SCAN tests against measured cells, insulators' volumes were typically 2% too large with Pr or Nd and 1 to 2% too small with Dy to Tm, against 0.5% too large with Y, La or Lu.", "The gap in r²SCAN+rVV10 is typically 20 to 30% too narrow, by our tests.", "With spin–orbit coupling a gap in r²SCAN+rVV10 is usually too narrow, so it needn't be nearer the real one than the gap without.", "Its values with spin–orbit coupling are our DFT code's without it, plus the changes that VASP finds in r²SCAN, since our DFT code can't add it with our PAW files that hold 4f electrons in the core."], "values": {"formation_energy_eV_per_atom": -1.603, "energy_above_hull_meV_per_atom": 0, "band_gap_eV": 1.41, "gap_is_direct": false, "least_direct_gap_eV": 1.88, "density_g_per_cm3": 7.43, "volume_Å3_per_atom": 28.13, "magnetic_order_without_4f_moments": "none", "formation_energy_with_spin_orbit_eV_per_atom": -1.57, "band_gap_with_spin_orbit_eV": 1.29, "least_direct_gap_with_spin_orbit_eV": 1.66, "dimensions_of_bonding": 3, "is_polar": false, "nearest_neighbours_Å": {"Er–Se": 2.84, "Y–Se": 2.86, "Tl–Se": 3.27}, "neighbours": {"Tl1": "6 Se (2 at 3.27 and 4 at 3.29 Å) [TlSe₆ octahedron, angles 77 to 103°]", "Tl2": "6 Se (2 at 3.28 and 4 at 3.29 Å) [TlSe₆ octahedron, angles 77 to 103°]", "Er": "6 Se at 2.84 Å [ErSe₆ octahedron]", "Y": "6 Se (2 at 2.86 and 4 at 2.87 Å) [YSe₆ octahedron]", "Se1": "2 Er at 2.84 Å, 1 Y at 2.86 Å and 3 Tl (1 at 3.27 and 2 at 3.29 Å)", "Se2": "2 Er at 2.84 Å, 1 Y at 2.87 Å and 3 Tl (1 at 3.28 and 2 at 3.29 Å)"}, "lowest_mixture_of_other_formulas": [{"formula": "TlErSe2", "space_group": "R-3m", "share_of_atoms": 0.667, "formation_energy_eV_per_atom": -1.601, "structure_is_from": "the Materials Project"}, {"formula": "TlYSe2", "space_group": "R-3m", "share_of_atoms": 0.333, "formation_energy_eV_per_atom": -1.608, "structure_is_from": "the Materials Project"}], "energy_above_that_mixture_meV_per_atom": 0}, "structure": {"cell": {"a": 7.115, "b": 12.325, "c": 8.054, "beta": 107.13}, "sites": [["Tl", "2a", 0, 0, 0], ["Tl", "4g", 0, 0.3342, 0], ["Er", "4h", 0, 0.1668, 0.5], ["Y", "2d", 0, 0.5, 0.5], ["Se", "4i", 0.2318, 0, 0.704], ["Se", "8j", 0.2365, 0.3318, 0.7048]], "relaxed_in": "r²SCAN+rVV10", "before_relaxation": {"source": "a calculated one from the Alexandria database", "space_group": "C2/m", "cell": {"a": 7.215, "b": 12.496, "c": 8.139, "beta": 107.19}, "sites": [["Tl", "2a", 0, 0, 0], ["Tl", "4g", 0, 0.3337, 0], ["Er", "4h", 0, 0.1667, 0.5], ["Y", "2d", 0, 0.5, 0.5], ["Se", "4i", 0.2318, 0, 0.7028], ["Se", "8j", 0.2357, 0.332, 0.7032]]}}, "notes_on_the_results": {"notes": ["Through its 6 Se, each Tl shares edges with 6 Tl, 4 Er and 2 Y, and corners with 4 Er and 2 Y. Through its 6 Se, Er shares edges with 6 Tl, 3 Er and 3 Y, and corners with 6 Tl. Through its 6 Se, Y shares edges with 6 Tl and 6 Er, and corners with 6 Tl.", "The formation energy is relative to hcp Tl, hcp Er (taken without spin, though weak 5d moments would lower that metal by about 20 meV per atom in r²SCAN with 4f frozen), hcp Y (ferromagnetic in r²SCAN+rVV10, unlike the real metal; the moments lower that metal by about 40 meV per Y atom) and trigonal Se.", "No moments survive from a start with parallel spins.", "The band gap is indirect, from the zone-boundary point k = (0, 0, 0.5) to a point near k = (0.11, 1, −0.04). The least direct gap lies at the zone-boundary point k = (0, 0, 0.5). Here k is in the reciprocal axes of the conventional cell.", "In VASP's r²SCAN, the gap with spin–orbit coupling is 1.35 eV, against 1.47 eV without it. Its band edges weren't searched for again with spin–orbit coupling, so its gap with that may be too wide."], "on_the_method": {"known_error": "On compounds with a large volume per atom in our tests, it missed measured formation enthalpies by 0.06 eV per atom and volumes by 1.7% on average. Its competing phases and elements may have used any of our builds. Put on one zero, their energies agreed within 0.13 meV per atom in nine of ten, but about one magnetic run in fifty ended in another state."}}, "run_times": {"relaxation_and_ground_state": ["The learned potential PET-OMat, first guess at the structure, which DFT may not use (12 atoms): 8 s on 4 vCPUs (Intel Xeon).", "Our DFT code, r²SCAN+rVV10 single point (12 atoms, 30 k-points, spin-polarised): 26 s on 4 vCPUs (Intel Xeon).", "Our DFT code, r²SCAN+rVV10 relaxation, 2 runs (12 atoms): 11 s (30 k-points, 5 steps) and 16 s (108 k-points, 3 steps) on 16 vCPUs (Intel Xeon).", "Our DFT code, r²SCAN+rVV10 single point with band energies, 3 runs (12 atoms, 30 k-points): from 8 s (bands at 34 k-points) to 28 s (bands at 77 k-points) on 16 vCPUs (Intel Xeon), summing to 62 s."]}}